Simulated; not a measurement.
{"formula": "Cs2NaErBr6", "space_group": "Fm-3m", "property": "relaxed structure and formation energy", "method": {"name": "r²SCAN+rVV10", "program": "our DFT code"}, "notes": ["A learned potential took the relaxation's first steps, and DFT finished it. No distortion of lower symmetry was looked for, except any that an order of spins or orbitals brings, so the crystal may be unstable against one.", "The hull is built from a list of measured and predicted phases of these elements, in the same method. Most of those were relaxed by a learned potential and then loosely by DFT, which in a few left the potential's cell as it was.", "Our list of phases has no other structure of this formula, so none was compared.", "Er is calculated as trivalent, with its 4f electrons held in the core, so their moment and levels are left out. Its PAW file is pslibrary's, regenerated with an added f projector that was set by agreement with VASP.", "Holding 4f in the core leaves false steps in formation energy from one lanthanide to the next. The energy above the hull mostly cancels these steps. A frozen 4f shell overstates the lanthanides' contraction. In our r²SCAN tests against measured cells, insulators' volumes were typically 2% too large with Pr or Nd and 1 to 2% too small with Dy to Tm, against 0.5% too large with Y, La or Lu.", "The gap in r²SCAN+rVV10 is usually too narrow, but the 4f levels that are left out, above all Pr's and Tb's, can really lie inside a wide gap, and make the real one narrower still."], "structure": {"cell": {"a": 11.16}, "sites": [["Cs", "8c", 0.25, 0.25, 0.25], ["Na", "4a", 0, 0, 0], ["Er", "4b", 0.5, 0.5, 0.5], ["Br", "24e", 0.2545, 0, 0]], "relaxed_in": "r²SCAN+rVV10", "before_relaxation": {"source": "a calculated one from the Open Quantum Materials Database", "space_group": "Fm-3m", "cell": {"a": 11.423}, "sites": [["Cs", "8c", 0.25, 0.25, 0.25], ["Na", "4a", 0, 0, 0], ["Er", "4b", 0.5, 0.5, 0.5], ["Br", "24e", 0.2577, 0, 0]]}}, "values": {"formation_energy_eV_per_atom": -2.106, "energy_above_hull_meV_per_atom": 0, "band_gap_eV": 4.89, "gap_is_direct": true, "least_direct_gap_eV": 4.89, "density_g_per_cm3": 4.47, "volume_Å3_per_atom": 34.75, "magnetic_order_without_4f_moments": "none", "dimensions_of_bonding": 3, "is_polar": false, "nearest_neighbours_Å": {"Er–Br": 2.74, "Na–Br": 2.84, "Cs–Br": 3.95}, "neighbours": {"Cs": "12 Br at 3.95 Å [CsBr₁₂ cuboctahedron]", "Na": "6 Br at 2.84 Å [NaBr₆ octahedron]", "Er": "6 Br at 2.74 Å [ErBr₆ octahedron]", "Br": "1 Er at 2.74 Å, 1 Na at 2.84 Å and 4 Cs at 3.95 Å"}, "lowest_mixture_of_other_formulas": [{"formula": "Cs3Er2Br9", "space_group": "R-3c", "share_of_atoms": 0.467, "formation_energy_eV_per_atom": -2.173, "structure_is_from": "the Materials Project"}, {"formula": "Cs3ErBr6", "space_group": "C2/c", "share_of_atoms": 0.333, "formation_energy_eV_per_atom": -2.152, "structure_is_by_analogy": true}, {"formula": "NaBr", "space_group": "Fm-3m", "share_of_atoms": 0.2, "formation_energy_eV_per_atom": -1.8, "structure_is_from": "the Materials Project"}], "energy_above_that_mixture_meV_per_atom": -15}, "notes_on_the_results": {"notes": ["Through its 6 Br, Na shares corners with 6 Er. Through its 6 Br, Er shares corners with 6 Na. That count leaves out Cs.", "The formation energy is relative to bcc Cs, bcc Na, hcp Er (taken without spin, though weak 5d moments would lower that metal by about 20 meV per atom in r²SCAN with 4f frozen) and solid Br₂.", "The relaxed crystal is itself among the listed phases, one built by analogy with a form of Cs₂NaYBr₆.", "No moments survive from a start with parallel spins.", "The band gap is direct, at Γ."], "on_the_method": {"known_error": "On compounds with a large volume per atom in our tests, it missed measured formation enthalpies by 0.06 eV per atom and volumes by 1.7% on average. Its competing phases and elements may have used any of our builds. Put on one zero, their energies agreed within 0.13 meV per atom in nine of ten, but about one magnetic run in fifty ended in another state."}}, "run_times": {"relaxation_and_ground_state": ["The learned potential PET-OMat, first guess at the structure, which DFT may not use (10 atoms): 15 s on 4 vCPUs (Intel Xeon).", "Our DFT code, r²SCAN+rVV10 single point, 2 runs (10 atoms): 7 s (5×5×5 k-mesh) and 13 s (3×3×3 k-mesh, spin-polarised) on 4 vCPUs (Intel Xeon).", "Our DFT code, r²SCAN+rVV10 relaxation (10 atoms, 3×3×3 k-mesh, 5 steps): 12 s on 4 vCPUs (Intel Xeon).", "Our DFT code, r²SCAN+rVV10 single point with band energies, 2 runs (10 atoms, 3×3×3 k-mesh): 9 s (bands at 20 k-points) and 9 s (bands at 2 k-points) on 4 vCPUs (Intel Xeon).", "Together these used 4.3 vCPU-minutes."]}}